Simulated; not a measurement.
{"formula": "Rh3PtIn4", "space_group": "I4/mmm", "property": "relaxed structure and formation energy", "method": {"name": "r²SCAN", "program": "our DFT code", "known_error": "On alloys and other crystals with few anions or none in our tests, it missed measured formation enthalpies by 0.05 eV per atom and volumes by 1.5% on average. Its competing phases and elements may have used any of our builds. Put on one zero, their energies agreed within 0.13 meV per atom in nine of ten, but about one magnetic run in fifty ended in another state."}, "notes": ["DFT took every step of the relaxation. No distortion of lower symmetry was looked for, except any that an order of spins or orbitals brings, so the crystal may be unstable against one.", "The values with spin–orbit coupling rest on a further run, with no atom moved. All the others leave it out. In our tests on six compounds, our DFT code and VASP differed by 0.01 eV per atom on average in the coupling's effect on the formation energy.", "The hull is built from a list of measured and predicted phases of these elements, in the same method. Most of those were relaxed by a learned potential and then loosely by DFT, which in a few left the potential's cell as it was.", "In our tests the cohesive energies of 22 transition metals missed by 0.4 eV per atom on average, and a compound carries its elements' errors in proportion.", "The states at the Fermi level are averaged over about 0.1 eV.", "A label such as Rh1 counts that element's sites, in the structure's order.", "The formation energy is relative to fcc Rh, fcc Pt and tetragonal In.", "Our list of phases has no other structure of this formula, so none was compared."], "caution": "Some of these results are doubtful; see the notes after them.", "values": {"formation_energy_eV_per_atom": -0.494, "energy_above_hull_meV_per_atom": 49, "cohesive_energy_eV_per_atom": 4.44, "band_gap_eV": 0.0, "states_at_fermi_level_per_eV_per_atom": 0.45, "unenhanced_sommerfeld_coefficient_mJ_per_K2_per_mol_of_atoms": 1.05, "density_g_per_cm3": 11.93, "volume_Å3_per_atom": 16.76, "magnetic_order": "none", "formation_energy_with_spin_orbit_eV_per_atom": -0.483, "band_gap_with_spin_orbit_eV": 0.0, "states_at_fermi_level_with_spin_orbit_per_eV_per_atom": 0.45, "dimensions_of_bonding": 3, "is_polar": false, "nearest_neighbours_Å": {"Rh–In": 2.78, "Pt–In": 2.8}, "neighbours": {"Rh1": "8 In at 2.80 Å, 2 Rh at 3.09 Å and 4 Pt at 3.29 Å", "Rh2": "8 In (4 at 2.78 and 4 at 2.79 Å), 5 Rh (1 at 3.09 and 4 at 3.29 Å) and 1 Pt at 3.12 Å", "Pt": "8 In at 2.80 Å and 6 Rh (2 at 3.12 and 4 at 3.29 Å)", "In": "6 Rh (2 at 2.78, 2 at 2.79 and 2 at 2.80 Å), 2 Pt at 2.80 Å and 6 In (1 at 3.07, 1 at 3.14 and 4 at 3.29 Å)"}, "lowest_mixture_of_other_formulas": [{"formula": "RhIn", "space_group": "Pm-3m", "share_of_atoms": 0.75, "formation_energy_eV_per_atom": -0.515, "structure_is_from": "the Materials Project"}, {"formula": "PtIn", "space_group": "P6_3/mmc", "share_of_atoms": 0.25, "formation_energy_eV_per_atom": -0.626, "structure_is_from": "OQMD"}], "energy_above_that_mixture_meV_per_atom": 49, "lower_form_from_a_second_start": {"space_group": "I4/mmm", "cell": {"a": 4.352, "c": 14.156}, "sites": [["Rh", "2a", 0, 0, 0], ["Rh", "4e", 0, 0, 0.2468], ["Pt", "2b", 0, 0, 0.5], ["In", "8g", 0, 0.5, 0.1277]]}}, "structure": {"cell": {"a": 4.647, "c": 12.42}, "sites": [["Rh", "2a", 0, 0, 0], ["Rh", "4e", 0, 0, 0.2488], ["Pt", "2b", 0, 0, 0.5], ["In", "8g", 0, 0.5, 0.1263]], "relaxed_in": "r²SCAN", "before_relaxation": {"source": "a calculated one from the Alexandria database", "space_group": "I4/mmm", "cell": {"a": 4.697, "c": 12.506}, "sites": [["Rh", "2a", 0, 0, 0], ["Rh", "4e", 0, 0, 0.2486], ["Pt", "2b", 0, 0, 0.5], ["In", "8g", 0, 0.5, 0.126]]}}, "notes_on_the_results": {"notes": ["In a separate calculation of its elastic constants at 0 K, a strain lowered the structure's energy, so it came out mechanically unstable. These values are for it undistorted.", "Started from a learned potential's guess instead, DFT relaxes the crystal into another form, with space group I4/mmm and 16.76 Å³ per atom, which is 14 meV per atom lower, and which the energy above the hull doesn't count.", "Neighbours in that form: Rh1 has 8 In at 2.83 Å and 4 Pt at 3.08 Å. Rh2 has 8 In (4 at 2.75 and 4 at 2.81 Å) and 4 Rh at 3.08 Å. Pt has 8 In at 2.83 Å and 4 Rh at 3.08 Å [cuboctahedron]. In has 6 Rh (2 at 2.75, 2 at 2.81 and 2 at 2.83 Å), 2 Pt at 2.83 Å and 4 In at 3.08 Å.", "The other values and the later notes are of the crystal, and not of that form.", "No lower state came from starting with parallel or opposed spins."]}, "run_times": {"relaxation_and_ground_state": ["The learned potential PET-MAD, first guess at the structure, which DFT may not use (8 atoms): 13 s on 4 vCPUs (AMD EPYC).", "Our DFT code, r²SCAN single point, 16 runs: from 6 s (8 atoms, 243 k-points, light settings) to 28 s (16 atoms, 128 k-points, spin-polarised, light settings) on 4 vCPUs (AMD EPYC), summing to 3.4 min.", "Our DFT code, r²SCAN single point (16 atoms, 128 k-points, spin-polarised, light settings): 11 s on 16 vCPUs (AMD EPYC).", "Our DFT code, r²SCAN relaxation, 3 runs (8 atoms): from 9 s (147 k-points, 4 steps) to 15 s (288 k-points, 6 steps) on 4 vCPUs (AMD EPYC), summing to 33 s.", "Our DFT code, r²SCAN relaxation (8 atoms, 800 k-points, 4 steps): 10 s on 16 vCPUs (AMD EPYC).", "Our DFT code, r²SCAN single point with band energies (8 atoms, 400 k-points, bands at 153 k-points): 20 s on 4 vCPUs (AMD EPYC).", "Our DFT code, r²SCAN single point with density of states (8 atoms, 147 k-points, 1,176-point k-mesh for the density of states): 15 s on 4 vCPUs (AMD EPYC).", "Our DFT code, r²SCAN+SOC single point with density of states (8 atoms, 147 k-points, 1,176-point k-mesh for the density of states): 16 s on 16 vCPUs (AMD EPYC).", "Together these used 29 vCPU-minutes."]}}